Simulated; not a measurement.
{"series": "Os adatoms on faces of Rh", "what_changes": "the face", "about": "These values are gathered from the members' own records, and the series may have further members that aren't given here. A pair of members is compared in the methods that have both. The methods disagree on it if two put it in opposite orders, each by more than any stated margin, and it's otherwise too close to tell if one is within that margin. Signs are counted likewise. A percentage is null where the mean size is within the margin. Agreement between methods doesn't show that they're right.", "quantities": [{"quantity": "barrier for hopping, in the easiest direction, in eV", "methods_and_checks": ["Plane-wave PAW in the DFT code. Sites and paths were searched on a learned potential that was corrected to each member's first method, and were converged in every semilocal one, while any hybrid's values are single points. A barrier for hopping is the highest saddle on the lowest route that was found from the adatom's lowest site to a copy of it, less that site's energy. On flat faces, mostly of metals, r²SCAN+rVV10's barriers have a median error of 26% against 87 measurements, which misses our mark of 20%."], "members": [{"member": "Rh(100)", "note": "Its own record lists a doubt.", "r²SCAN+rVV10": 1.379, "PBEsol": 1.467, "RPBE": 1.311}, {"member": "Rh(110)", "note": "Its own record lists a doubt.", "PBEsol": 0.694, "r²SCAN+rVV10": 0.585, "RPBE": 0.597}, {"member": "Rh(111)", "note": "Its own record lists a doubt.", "PBEsol": 0.383, "r²SCAN+rVV10": 0.232, "RPBE": 0.294}], "agreement": {"margin": 0.02, "all methods": {"on_each_member's_sign": {"agree": 3, "disagree": 0}, "on_each_pair's_order": {"agree": 3, "disagree": 0}}, "PBEsol against r²SCAN+rVV10": {"on_each_member's_sign": {"agree": 3, "disagree": 0}, "on_each_pair's_order": {"agree": 3, "disagree": 0}, "mean_difference": 0.116, "mean_absolute_difference_as_percent_of_the_mean_size": 15.8, "mean_absolute_difference_in_changes_between_members_as_percent_of_their_mean_size": 5.5}, "RPBE against r²SCAN+rVV10": {"on_each_member's_sign": {"agree": 3, "disagree": 0}, "on_each_pair's_order": {"agree": 3, "disagree": 0}, "mean_difference": 0.002, "mean_absolute_difference_as_percent_of_the_mean_size": 6.5, "mean_absolute_difference_in_changes_between_members_as_percent_of_their_mean_size": 11.3}}}, {"quantity": "barrier for exchange with a surface atom, in eV", "methods_and_checks": ["Plane-wave PAW in the DFT code. Sites and paths were searched on a learned potential that was corrected to each member's first method, and were converged in every semilocal one, while any hybrid's values are single points. In an exchange the adatom takes a surface atom's place, and that atom becomes the adatom. On flat faces, mostly of metals, r²SCAN+rVV10's barriers have a median error of 26% against 87 measurements, which misses our mark of 20%."], "members": [{"member": "Rh(100)", "note": "Its own record lists a doubt.", "r²SCAN+rVV10": 0.73, "PBEsol": 0.718, "RPBE": 0.591}, {"member": "Rh(110)", "note": "Its own record lists a doubt.", "PBEsol": 0.659, "r²SCAN+rVV10": 0.543, "RPBE": 0.562}], "agreement": {"margin": 0.02, "all methods": {"on_each_member's_sign": {"agree": 2, "disagree": 0}, "on_each_pair's_order": {"agree": 1, "disagree": 0}}, "PBEsol against r²SCAN+rVV10": {"on_each_member's_sign": {"agree": 2, "disagree": 0}, "on_each_pair's_order": {"agree": 1, "disagree": 0}, "mean_difference": 0.052, "mean_absolute_difference_as_percent_of_the_mean_size": 10.1, "mean_absolute_difference_in_changes_between_members_as_percent_of_their_mean_size": 68.4}, "RPBE against r²SCAN+rVV10": {"on_each_member's_sign": {"agree": 2, "disagree": 0}, "on_each_pair's_order": {"agree": 1, "disagree": 0}, "mean_difference": -0.06, "mean_absolute_difference_as_percent_of_the_mean_size": 12.4, "mean_absolute_difference_in_changes_between_members_as_percent_of_their_mean_size": 84.5}}}, {"quantity": "adsorption energy, in eV", "methods_and_checks": ["Plane-wave PAW in the DFT code. Sites and paths were searched on a learned potential that was corrected to each member's first method, and were converged in every semilocal one, while any hybrid's values are single points. An adsorption energy is from the clean slab and the free atom, and is negative where the atom binds. Against 26 measured adsorption energies of metal atoms, nearly all on metals, r²SCAN+rVV10's median error is 26% (0.53 eV; always guessing the measured median gives 15%), and it binds too strongly in 21. That misses our mark of 10%."], "members": [{"member": "Rh(100)", "note": "Its own record lists a doubt.", "r²SCAN+rVV10": -6.571, "PBEsol": -7.299, "RPBE": -5.723}, {"member": "Rh(110)", "note": "Its own record lists a doubt.", "PBEsol": -7.575, "r²SCAN+rVV10": -6.548, "RPBE": -5.834}, {"member": "Rh(111)", "note": "Its own record lists a doubt.", "PBEsol": -6.233, "r²SCAN+rVV10": -5.417, "RPBE": -4.742}], "agreement": {"margin": 0.02, "all methods": {"on_each_member's_sign": {"agree": 3, "disagree": 0}, "on_each_pair's_order": {"agree": 2, "disagree": 1}}, "PBEsol against r²SCAN+rVV10": {"on_each_member's_sign": {"agree": 3, "disagree": 0}, "on_each_pair's_order": {"agree": 2, "disagree": 1}, "mean_difference": -0.857, "mean_absolute_difference_as_percent_of_the_mean_size": 13.9, "mean_absolute_difference_in_changes_between_members_as_percent_of_their_mean_size": 25.9}, "RPBE against r²SCAN+rVV10": {"on_each_member's_sign": {"agree": 3, "disagree": 0}, "on_each_pair's_order": {"agree": 2, "disagree": 1}, "mean_difference": 0.746, "mean_absolute_difference_as_percent_of_the_mean_size": 12.1, "mean_absolute_difference_in_changes_between_members_as_percent_of_their_mean_size": 15.0}}}]}